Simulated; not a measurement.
{"formula": "Ba2CoWO6", "space_group": "Fm-3m", "property": "relaxed structure and ground state", "method": {"name": "revPBE", "program": "dft", "in_general": "The crystal is relaxed with density functional theory in a plane-wave PAW code, using revPBE, a GGA functional, with spin. DFT starts from a learned potential's guess (PET-MAD or PET-OMat) where that lies near the starting structure, and from the starting structure too where the guess goes far. A few collinear magnetic orders are tried wherever a moment survives, and the relaxation keeps the starting symmetry unless such an order lowers it. All this is at 0 K, for perfectly ordered crystals, without zero-point energy, spin–orbit coupling, a Hubbard U or long-range dispersion forces."}, "caution": "Some of these results are doubtful; see the notes after them.", "structure": {"cell": {"a": 8.222}, "sites": [["Ba", "8c", 0.25, 0.25, 0.25], ["Co", "4a", 0, 0, 0], ["W", "4b", 0.5, 0.5, 0.5], ["O", "24e", 0.2626, 0, 0]], "relaxed_in": "revPBE", "starting_structure": "a measured one from the Crystallography Open Database", "before_relaxation": {"space_group": "Fm-3m", "cell": {"a": 8.108}, "sites": [["Ba", "8c", 0.25, 0.25, 0.25], ["Co", "4a", 0, 0, 0], ["W", "4b", 0.5, 0.5, 0.5], ["O", "24e", 0.2625, 0, 0]]}}, "values": {"volume_Å3_per_atom": 13.9, "density_g_per_cm3": 7.33, "formation_energy_eV_per_atom": -2.143, "band_gap_eV": 0.26, "least_direct_gap_eV": 0.59, "magnetic_order": "antiferromagnetic", "net_spin_moment_μB_per_formula_unit": 0.0, "largest_atomic_spin_moment_μB": 2.53}, "measured": ["Measured at an unlisted temperature: a = 8.108 Å (Martínez-Lope et al., European Journal of Inorganic Chemistry, page 2463, 2002; COD 4031514). The relaxed volume is 4.3% larger. In the measured cell, the relaxed fractional coordinates put every atom within 0.01 Å of its measured place."], "notes_on_the_results": {"notes": ["Relaxed Ba₂CoWO₆: space group Fm-3m, 10 atoms in the primitive cell, 13.90 Å³ per atom, 7.33 g/cm³", "Neighbours: Ba has 12 O at 2.91 Å [BaO₁₂ cuboctahedron]. Co has 6 O at 2.16 Å [CoO₆ octahedron]. W has 6 O at 1.95 Å [WO₆ octahedron]. O has 1 W at 1.95 Å, 1 Co at 2.16 Å (W–O–Co 180°) and 4 Ba at 2.91 Å. The shortest Ba–Co distance is 3.56 Å and Ba–W 3.56 Å.", "Formation energy: −2.143 eV per atom, from bcc Ba (space group Im-3m), ferromagnetic hcp Co (space group P6_3/mmc), bcc W (space group Im-3m) and O₂ molecules.", "Magnetism: antiferromagnetic, with no net moment. Spins are opposed in half of the Co–Co pairs at 5.81 Å and in all at 8.22 Å. The spins form alternating (111) layers, 4.7 Å apart. The moments within atomic spheres, whose radii are about 0.4 of each atom's shortest bond and so grow with it, are Co ±2.53, O ±0.04 μB.", "This is the lowest state found from eight collinear starts. On the structure to which parallel spins first relaxed, rougher runs with fewer k-points give the states these energies in meV per Co, by the share of Co–Co pairs that are opposed: this order (half at 5.80 Å), −73; parallel, 0; 2/3 at 5.80 Å, +51; no moments, +900. With each relaxed and with the full k-points, this state lies 16.6 meV per Co below parallel spins.", "The starting symmetry leaves electrons in a partly filled degenerate level, which this order's lower symmetry splits. Parallel spins weren't found with the same distortion, so the small difference between the two may hold more than a coupling of the spins, and isn't counted as one.", "This order strains the crystal by up to 0.2%, which is averaged out in the structure above.", "The list is from before parallel spins gained 60 meV per Co, so its differences hold much of that gain, and aren't couplings of the spins.", "Band gap (revPBE): 0.26 eV, indirect. The least direct gap is 0.59 eV. That is in the zone of the magnetic cell, which is twice as large as the crystal's primitive cell and folds its bands."]}, "run_times": {"this_calculation": ["revPBE single point, 13 runs: from 1 s (10 atoms, 5×5×5 k-mesh, light settings) to 59 s (20 atoms, 196 k-points, spin-polarised) on 4 vCPUs, summing to 2.4 min.", "revPBE single point, 4 runs (20 atoms, spin-polarised): from 17 s to 73 s (both of those: 392 k-points) on 16 vCPUs, summing to 2.1 min.", "revPBE relaxation (10 atoms, 7×7×7 k-mesh, spin-polarised, 5 steps): 41 s on 4 vCPUs (Intel Xeon).", "revPBE relaxation, 3 runs (spin-polarised, 7 steps): from 26 s (10 atoms, 7×7×7 k-mesh) to 90 s (20 atoms, 64 k-points) on 16 vCPUs (AMD EPYC), summing to 2.7 min.", "revPBE relaxation, with its SCF unconverged (20 atoms, 64 k-points, spin-polarised): 43 s on 16 vCPUs (Intel Xeon).", "revPBE single point with band energies, 2 runs (20 atoms, 196 k-points, spin-polarised): 48 s (bands at 27 k-points) and 75 s (bands at 69 k-points) on 16 vCPUs (Intel Xeon).", "Together these used 2.2 vCPU-hours."]}}